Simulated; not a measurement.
{"formula": "Y3Ir3Al", "space_group": "Cmcm", "property": "electric field gradients and quadrupole couplings", "method": {"name": "r²SCAN", "program": "dft", "known_error": "These runs use's own PAW data, which differ from the ground state's."}, "notes": ["The gradients are for atoms at rest. Vzz is the tensor's principal value of largest size. A coupling is the size of eQVzz/h, for the isotope's tabulated quadrupole moment Q (Stone, IAEA, INDC(NDS)-0833, 2021). A site's number counts its element's sites in the structure's order.", "Spin–orbit coupling is left out, which can move the gradients at and beside Ir. In our tests it moved some heavy elements' by next to nothing, and Bi's in Bi₂Se₃ by over half."], "caution": "Some of these results are doubtful; see the notes after them.", "values": {"sites": {"Y1": {"Vzz_1e21_V_per_m2": -1.26, "asymmetry": 0.29}, "Y2": {"Vzz_1e21_V_per_m2": 6.22, "asymmetry": 0.9}, "Ir1": {"Vzz_1e21_V_per_m2": -29.7, "asymmetry": 0.49, "Vzz_axis": "along c", "isotope": "191Ir", "quadrupole_coupling_size_MHz": 587, "highest_NQR_line_MHz": 305}, "Ir2": {"Vzz_1e21_V_per_m2": -30.4, "asymmetry": 0.71, "Vzz_axis": "towards a neighbouring Ir", "isotope": "191Ir", "quadrupole_coupling_size_MHz": 601, "highest_NQR_line_MHz": 324}, "Al": {"Vzz_1e21_V_per_m2": 5.04, "asymmetry": 0.39, "isotope": "27Al", "quadrupole_coupling_size_MHz": 17.9, "highest_NQR_line_MHz": 5.21}}}, "structure": {"cell": {"a": 4.09, "b": 10.282, "c": 13.738}, "sites": [["Y", "4c", 0, 0.0137, 0.25], ["Y", "8f", 0, 0.2949, 0.106], ["Ir", "4c", 0, 0.7285, 0.25], ["Ir", "8f", 0, 0.4154, 0.5878], ["Al", "4a", 0, 0, 0]], "relaxed_in": "r²SCAN", "starting_structure": "a calculated one from the Alexandria database"}, "ground_state": {"method": "r²SCAN", "program": "dft", "energy_above_hull_meV_per_atom": 4, "magnetic_order": "none"}, "notes_on_the_results": {"notes": ["By Löwdin's projections in the DFT code, Ir1's d orbitals hold 8.13 electrons, and dxy + dx²−y² − (dxz + dyz)/2 − dz² is +0.13, with z along the axis of Vzz; Ir2's d orbitals hold 8.20 electrons, and dxy + dx²−y² − (dxz + dyz)/2 − dz² is +0.13, with z along the axis of Vzz. These counts move charge from anions to cations, so they compare only between sites with like neighbours, and to about 0.03 electron. A positive imbalance makes Vzz more positive, but uneven p orbitals, which aren't counted, often outweigh it.", "The gradient at Ir1 and Ir2 is less sure than the known error says.", "At Y1, Y2 and Al, a coarser mesh of k-points may change the gradient by up to a quarter, or by 0.04 × 10²¹ V/m² where it is small.", "Where the asymmetry is near 1, Vzz's sign and axis say little."]}, "run_times": {"this_property": ["r²SCAN single point with electric field gradients (14 atoms, 768 k-points): 63 s on 4 vCPUs (Intel Xeon).", "r²SCAN single point with electric field gradients on a coarser k-mesh as a check (14 atoms, 324 k-points): 33 s on 4 vCPUs (Intel Xeon).", "r²SCAN single point (14 atoms, 300 k-points): 19 s on 16 vCPUs (AMD EPYC).", "Together these used 11 vCPU-minutes."]}}